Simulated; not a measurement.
{"formula": "W", "space_group": "Pm-3n", "property": "Raman spectrum", "method": {"name": "harmonic modes at Γ, from force constants by perturbation theory in r²SCAN", "program": "The DFT code, with our own scripts for the modes and their symmetries", "known_error": "In our tests on 8 metals, half of 23 measured Raman lines were met within 2.1%, but three were 13 to 15% off."}, "notes": ["The lines' areas aren't calculated.", "The k-points can move a metal's low modes far: in our tests a denser mesh raised one by half in one metal, and made a large imaginary one real in another.", "The values leave out spin–orbit coupling.", "The remaining notes are on the crystal's structure and ground state.", "A real form can lie above another if it is made at high pressure or temperature. DFT can also misrank two forms, as r²SCAN puts rutile above anatase, and hcp Co above bcc."], "caution": "Some of these results are doubtful; see the notes after them.", "values": {"lines_allowed_by_symmetry": 2, "strongest_line_cm-1": null, "strongest_line_percent_of_area": null, "strongest_line_efficiency_1e-9_per_cm_per_sr": null, "total_efficiency_1e-9_per_cm_per_sr": null, "lines": [{"frequency_cm-1": 146, "symmetry": "T2g"}, {"frequency_cm-1": 253, "symmetry": "Eg"}], "optical_modes_by_where_symmetry_allows_them": {"Raman": "Eg + T2g", "infrared": "2T1u", "neither Raman nor infrared": "A2g + T1g + 2T2u"}}, "structure": {"cell": {"a": 5.054}, "sites": [["W", "2a", 0, 0, 0], ["W", "6c", 0.25, 0, 0.5]], "relaxed_in": "r²SCAN", "starting_structure": "a calculated one from the Open Quantum Materials Database"}, "ground_state": {"method": "r²SCAN", "program": "dft", "energy_above_hull_meV_per_atom": 111, "magnetic_order": "none"}, "notes_on_the_results": {"notes": ["In r²SCAN the crystal has no gap, so any laser would be in resonance.", "A separate calculation of its harmonic spectrum, by frozen waves, found no imaginary mode at its own wavevectors.", "The remaining notes are on the crystal's structure and ground state.", "The crystal lies 111 meV per atom above another structure of this formula, a measured one (COD 9006486) in space group Im-3m."]}, "run_times": {"this_property": ["r²SCAN DFPT Γ-point phonons with their ground state (8 atoms, 686 k-points): 3.4 min on 16 vCPUs (AMD EPYC)."]}}